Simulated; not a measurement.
{"formula": "Rh3PdB2", "space_group": "Pm", "property": "relaxed structure and formation energy", "method": {"name": "r²SCAN", "program": "dft", "known_error": "On alloys and other crystals with few anions or none in our tests, it missed measured formation enthalpies by 0.05 eV per atom and volumes by 1.5% on average. Its competing phases and elements may have used any of our builds. Put on one zero, their energies agreed within 0.13 meV per atom in nine of ten, but about one magnetic run in fifty ended in another state."}, "notes": ["A learned potential took the relaxation's first steps, and DFT finished it. No distortion of lower symmetry was looked for, except any that an order of spins or orbitals brings, so the crystal may be unstable against one.", "The hull is built from a list of measured and predicted phases of these elements, in the same method. Most of those were relaxed by a learned potential and then loosely by DFT, which in a few left the potential's cell as it was.", "In our tests the cohesive energies of 22 transition metals missed by 0.4 eV per atom on average, and a compound carries its elements' errors in proportion.", "The states at the Fermi level are averaged over about 0.1 eV.", "A label such as Rh1 counts that element's sites, in the structure's order.", "The formation energy is relative to fcc Rh, fcc Pd (ferromagnetic in r²SCAN, unlike the real metal; the moments lower that metal by about 10 meV per Pd atom) and α-rhombohedral B.", "Our list of phases has no other structure of this formula, so none was compared."], "structure": {"cell": {"a": 4.637, "b": 3.159, "c": 4.959, "beta": 91.78}, "sites": [["Rh", "1a", 0, 0, 0], ["Rh", "1a", 0.2466, 0, 0.5135], ["Rh", "1b", 0.498, 0.5, 0.0234], ["Pd", "1b", 0.7519, 0.5, 0.5207], ["B", "1a", 0.6001, 0, 0.7832], ["B", "1b", 0.1205, 0.5, 0.2567]], "relaxed_in": "r²SCAN", "before_relaxation": {"source": "a calculated one from the Open Quantum Materials Database", "space_group": "Pm", "cell": {"a": 4.754, "b": 3.132, "c": 4.983, "beta": 91.32}, "sites": [["Rh", "1a", 0, 0, 0], ["Rh", "1a", 0.2574, 0, 0.516], ["Rh", "1b", 0.4972, 0.5, 0.016], ["Pd", "1b", 0.7609, 0.5, 0.5102], ["B", "1a", 0.6148, 0, 0.7735], ["B", "1b", 0.1311, 0.5, 0.2564]]}}, "values": {"formation_energy_eV_per_atom": -0.303, "energy_above_hull_meV_per_atom": 32, "cohesive_energy_eV_per_atom": 5.77, "band_gap_eV": 0.0, "states_at_fermi_level_per_eV_per_atom": 0.71, "unenhanced_sommerfeld_coefficient_mJ_per_K2_per_mol_of_atoms": 1.67, "density_g_per_cm3": 9.99, "volume_Å3_per_atom": 12.1, "magnetic_order": "none", "dimensions_of_bonding": 3, "is_polar": true, "nearest_neighbours_Å": {"Rh–B": 2.04, "Pd–B": 2.18}, "neighbours": {"Rh1": "3 B (2 at 2.09 and 1 at 2.11 Å), 6 Rh at 2.70 to 2.82 Å and 2 Pd at 3.05 Å", "Rh2": "3 B (1 at 2.08 and 2 at 2.10 Å), 2 Rh at 2.70 and 2.76 Å and 4 Pd (2 at 2.79 and 2 at 2.82 Å)", "Rh3": "3 B (2 at 2.04 and 1 at 2.13 Å), 2 Pd at 2.70 and 2.79 Å and 4 Rh (2 at 2.80 and 2 at 2.82 Å)", "Pd": "3 B at 2.18 Å and 8 Rh at 2.70 to 3.05 Å", "B1": "4 Rh (2 at 2.04, 1 at 2.08 and 1 at 2.11 Å) and 2 Pd at 2.18 Å [BRh₄Pd₂ octahedron, angles 83 to 101°]", "B2": "5 Rh (2 at 2.09, 2 at 2.10 and 1 at 2.13 Å) and 1 Pd at 2.18 Å [BRh₅Pd octahedron, angles 81 to 100°]"}, "shortest_distances_of_other_pairs_Å": {"Pd–Pd": 3.16}, "lowest_mixture_of_other_formulas": [{"formula": "Rh2B", "space_group": "P2_1/m", "share_of_atoms": 0.5, "formation_energy_eV_per_atom": -0.316, "structure_is_from": "our own calculations"}, {"formula": "RhPdB", "space_group": "Fdd2", "share_of_atoms": 0.5, "formation_energy_eV_per_atom": -0.354, "structure_is_by_analogy": true}], "energy_above_that_mixture_meV_per_atom": 32}, "notes_on_the_results": {"notes": ["No lower state came from starting with parallel or opposed spins. The first, coarse run had moments, which died in the relaxation."]}, "run_times": {"relaxation_and_ground_state": ["The learned potential PET-MAD, first guess at the structure, which DFT may not use (6 atoms): 16 s on 4 vCPUs (AMD EPYC).", "r²SCAN single point, 8 runs (6 atoms): from 10 s (448 k-points, light settings) to 28 s (1,200 k-points) on 4 vCPUs (AMD EPYC), summing to 2.5 min.", "r²SCAN single point, 4 runs (12 atoms, spin-polarised, light settings): from 11 s (224 k-points) to 14 s (240 k-points) on 16 vCPUs (AMD EPYC), summing to 50 s.", "r²SCAN relaxation, 2 runs (6 atoms, 512 k-points, spin-polarised, 7 steps): 17 to 23 s each on 16 vCPUs (AMD EPYC).", "r²SCAN single point with band energies (6 atoms, 630 k-points, bands at 772 k-points): 14 s on 16 vCPUs (AMD EPYC).", "Together these used 39 vCPU-minutes."]}}